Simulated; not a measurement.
{"formula": "NaVOF4·H2O", "space_group": "Pna2_1", "property": "spin–orbit splittings at the band edges", "method": {"name": "r²SCAN with spin–orbit coupling", "program": "dft", "known_error": "In our tests on 11 semiconductors with no atom heavier than tellurium, r²SCAN's split-off energies were typically 5% under the measured ones (in Carrier and Wei, arXiv:cond-mat/0403409), while its gaps are usually too narrow, and its spin splittings have had only one test against measurement (Sakano et al., arXiv:1205.3005)."}, "notes": ["The bands, and so the gap, were made self-consistent with spin–orbit coupling, with no atom moved.", "Coordinates of k are in the reciprocal axes of the conventional cell.", "The remaining notes are on the crystal's structure and ground state.", "In a chromate or an alkali metal's vanadate, the gap in r²SCAN can be too wide, as four were by 15 to 23% in our tests."], "caution": "The crystal's structure or ground state is in some doubt; see the notes after the results.", "values": {"r²SCAN_gap_without_the_coupling_eV": 3.53, "r²SCAN_gap_with_the_coupling_eV": 3.53, "valence_top_at": "Γ", "conduction_bottom_at": "zone-boundary point k = (0, 0.5, 0.5)", "valence_spin_splitting_meV": 0, "valence_spin_splitting_coefficient_α_eV_Å": "under 0.05", "conduction_spin_splitting_meV": 0}, "structure": {"cell": {"a": 9.811, "b": 9.533, "c": 4.893}, "sites": [["Na", "4a", 0.1246, 0.0956, 0], ["V", "4a", 0.111, 0.7278, 0.0337], ["O", "4a", 0.0156, 0.6156, 0.1709], ["O", "4a", 0.251, 0.9034, 0.8175], ["H", "4a", 0.1559, 0.403, 0.3828], ["H", "4a", 0.2561, 0.8879, 0.6218], ["F", "4a", -0.0196, 0.2421, 0.2185], ["F", "4a", 0.0317, 0.8917, 0.1588], ["F", "4a", 0.2294, 0.6145, 0.8577], ["F", "4a", 0.2596, 0.2577, 0.7954]], "relaxed_in": "r²SCAN", "starting_structure": "a measured one from the Crystallography Open Database"}, "ground_state": {"method": "r²SCAN", "program": "dft", "energy_above_hull_meV_per_atom": 0, "magnetic_order": "none"}, "notes_on_the_results": {"notes": ["Without the coupling, neither edge is a threefold level that lies clear of the other bands, so no split-off energy is given.", "Spins at the valence edge: the band's two branches lie within 1 meV of each other. Near Γ they have no splitting that is linear in k, or one with a coefficient under 0.05 eV Å.", "Spins at the conduction edge: the band's two branches lie within 1 meV of each other. At the zone-boundary point k = (0, 0.5, 0.5) the level is fourfold, or nearly, so no one linear coefficient describes it.", "The remaining notes are on the crystal's structure and ground state.", "The crystal's relaxation moved far from the starting structure."]}, "run_times": {"this_property": ["r²SCAN+SOC single point with band energies (40 atoms, 24 k-points, with a search for the band edges over many further k-points): 1.9 min on 16 vCPUs (AMD EPYC)."]}}